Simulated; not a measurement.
{"formula": "K5GaO4", "space_group": "Pmmn", "property": "band gap", "method": {"name": "HSE06, without phonons or spin–orbit coupling, but for the values that name the coupling", "program": "dft", "known_error": "In our tests on 31 oxides and halides of Zn, Cd, Ga, In, Ge, Sn or Sb, HSE06's gap was nearly always narrower than the measured one, by 0.55 eV on average."}, "values": {"band_gap_eV": 3.45, "gap_type": "direct", "valence_top_at": "Γ", "conduction_bottom_at": "Γ", "least_direct_gap_eV": 3.45, "band_gap_with_spin_orbit_eV": 3.45}, "structure": {"origin_choice": 2, "cell": {"a": 7.704, "b": 8.143, "c": 6.21}, "sites": [["K", "2a", 0.25, 0.25, 0.1477], ["K", "8g", 0.0143, 0.5598, 0.2639], ["Ga", "2b", 0.25, 0.75, 0.7888], ["O", "4e", 0.25, 0.5542, 0.9559], ["O", "4f", 0.5433, 0.25, 0.377]], "relaxed_in": "r²SCAN", "starting_structure": "a calculated one from the Alexandria database"}, "ground_state": {"method": "r²SCAN", "program": "dft", "energy_above_hull_meV_per_atom": 56, "band_gap_eV": 2.41, "magnetic_order": "none"}, "notes_on_the_results": {"notes": ["Spin–orbit coupling doesn't change the gap in r²SCAN on this structure, and so is taken not to change HSE06's.", "The remaining notes are on the crystal's structure and ground state.", "The crystal lies 56 meV per atom above another structure of this formula, one built by analogy with a form of Rb₅GaO₄, in space group Pbca."]}, "run_times": {"this_property": ["HSE06 single point with band energies (20 atoms, 36 k-points, bands at 7 k-points): 36 s on 16 vCPUs (Intel Xeon).", "r²SCAN+SOC single point with band energies (20 atoms, 24 k-points, with a search for the band edges over many further k-points): 25 s on 16 vCPUs (Intel Xeon).", "Together these used 16 vCPU-minutes.", "Of these, the runs added for a study of the band edges with spin–orbit coupling (methods run: r²SCAN+SOC) used 6.7 vCPU-minutes.", "A calculation may also rest on runs that weren't added for it."]}}